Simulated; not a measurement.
{"formula": "CsNaSeO4", "space_group": "P6_3", "property": "band gap", "method": {"name": "HSE06, without phonons or spin–orbit coupling, but for the values that name the coupling", "program": "dft", "known_error": "In our tests on crystals other than halides to which it gave 4 to 6 eV, HSE06 missed 14 measured band gaps by 0.4 eV on average, nearly always too narrow, and 28 edges of absorption by as much, either way."}, "structure": {"cell": {"a": 5.803, "c": 9.806}, "sites": [["Cs", "2a", 0, 0, 0], ["Na", "2b", "1/3", "2/3", 0.1939], ["Se", "2b", "1/3", "2/3", 0.799], ["O", "2b", "1/3", "2/3", 0.9669], ["O", "6c", 0.0734, 0.3902, 0.7447]], "relaxed_in": "r²SCAN", "starting_structure": "a calculated one from the Open Quantum Materials Database"}, "values": {"band_gap_eV": 5.86, "gap_type": "indirect", "valence_top_at": "M", "conduction_bottom_at": "Γ", "least_direct_gap_eV": 5.92, "least_direct_gap_at": "Γ", "band_gap_with_spin_orbit_eV": 5.86}, "ground_state": {"method": "r²SCAN", "program": "dft", "energy_above_hull_meV_per_atom": 20, "band_gap_eV": 4.67, "magnetic_order": "none"}, "notes_on_the_results": {"notes": ["Spin–orbit coupling doesn't change the gap in r²SCAN on this structure, and so is taken not to change HSE06's."]}, "run_times": {"this_property": ["HSE06 single point with band energies (14 atoms, 32 k-points, bands at 3 k-points): 25 s on 16 vCPUs (Intel Xeon).", "r²SCAN+SOC single point with band energies (14 atoms, 48 k-points, with a search for the band edges over many further k-points): 31 s on 16 vCPUs (Intel Xeon).", "Together these used 15 vCPU-minutes.", "Of these, the runs added for a study of the band edges with spin–orbit coupling (methods run: r²SCAN+SOC) used 8.3 vCPU-minutes.", "A calculation may also rest on runs that weren't added for it."]}}